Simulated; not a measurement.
{"formula": "ScF3", "space_group": "Pm-3m", "property": "surface energy and band edges", "of": {"face": "(1 1 0)", "termination": "half a plane of F, with ScF at 1.43 Å beneath it as cut"}, "method": {"name": "r²SCAN on a slab, with HSE06 for the band edges that are marked so", "program": "dft", "known_error": "In our tests on ten faces, ionisation energies were on average 0.4 eV off in HSE06 and 0.8 in r²SCAN, and up to 1.1 and 1.7 too low (MgO), and seven faces' affinities 0.3 and 0.4 eV off on average, and up to 0.9 and 1.2; the surface energy is untested."}, "notes": ["The band edges are the crystal's own, and leave out the face's states in the gap.", "The cut leaves half of one plane on each side, and a face that ends in a whole plane can have very different values.", "The cut breaks 8.7 Sc–F (2.02 Å) bonds per nm², for the two new faces together.", "The slab is bare and stoichiometric. A learned potential (PET-OMat) chose its cut and starting positions, from which r²SCAN relaxed it, with its middle held. A reconstruction may have been missed.", "The remaining notes are on the crystal's structure and ground state.", "The gap of a halide in r²SCAN is typically 25 to 35% too narrow, by our tests."], "caution": "Some of these results are doubtful; see the notes after them.", "values": {"surface_energy_J_per_m2": 0.82, "ionisation_energy_eV": 11.92, "electron_affinity_eV": 4.93, "ionisation_energy_hse06_eV": 13.17, "electron_affinity_hse06_eV": 4.38, "gap_at_face_eV": 5.77, "filled_surface_states_above_valence_top_eV": 1.21, "tensile_surface_stress_averaged_over_directions_N_per_m": -0.9, "outer_atoms_move_out_from_slab_middle_A": {"F": 0.33}}, "structure": {"cell": {"a": 4.03}, "sites": [["Sc", "1a", 0, 0, 0], ["F", "3d", 0.5, 0, 0]], "relaxed_in": "r²SCAN", "starting_structure": "a calculated one from the Materials Project", "slab": {"atoms": 28, "thickness_A": 19.9, "surface_cell": {"a": 4.03, "b": 5.7, "gamma": 90.0}}}, "ground_state": {"method": "r²SCAN", "program": "dft", "energy_above_hull_meV_per_atom": 0, "magnetic_order": "none"}, "notes_on_the_results": {"notes": ["Relaxing moves F atoms by up to 1.5 Å, so the values are of a face that has rearranged, and may no longer end as it was cut.", "The gap is wider than any in our tests, so the band edges may be off by more than in those.", "The remaining notes are on the crystal's structure and ground state.", "The crystal's relaxation began in space group R32 with 4 atoms in the primitive cell, and ended within 0.03 Å of the higher symmetry of space group Pm-3m."]}, "run_times": {"this_property": ["The learned potential PET-OMat, first guess at the structure, which DFT may not use (4 atoms): 5 s on 4 vCPUs (AMD EPYC).", "The learned potential PET-OMat, screening and relaxations of candidate slabs, 3 runs (at most 128 atoms): from 39 s (1 face) to 2.9 min (7 faces) on 16 vCPUs, summing to 4.8 min.", "r²SCAN relaxation in a fixed cell, 4 runs (cell with vacuum): from 8 s (32 atoms, 9 k-points, 5 steps) to 56 s (56 atoms, 6 k-points, 12 steps) on 16 vCPUs (Intel Xeon), summing to 92 s.", "r²SCAN relaxation in a fixed cell (20 atoms, 12 k-points, cell with vacuum, 4 steps): 22 s on 4 vCPUs (Intel Xeon).", "r²SCAN single point, 8 runs: from 4 s (4 atoms, 180 k-points) to 23 s (28 atoms, 20 k-points, cell with vacuum) on 4 vCPUs (Intel Xeon), summing to 1.7 min.", "r²SCAN single point, 2 runs (cell with vacuum): 20 s (56 atoms, 12 k-points) and 24 s (48 atoms, 16 k-points) on 16 vCPUs (Intel Xeon).", "r²SCAN single point with band energies, 2 runs (cell with vacuum): 23 s (48 atoms, 16 k-points, bands at 17 k-points) and 43 s (28 atoms, 20 k-points, bands at 33 k-points) on 16 vCPUs (Intel Xeon).", "r²SCAN single point with band energies (4 atoms, 5×5×5 k-mesh, bands at 1 k-point): 3 s on 4 vCPUs (Intel Xeon).", "HSE06 single point with band energies (4 atoms, 5×5×5 k-mesh, bands at 1 k-point): 4 s on 16 vCPUs (Intel Xeon).", "HSE06 single point, 2 runs (9 k-points, cell with vacuum): 17 s (20 atoms) and 22 s (32 atoms) on 16 vCPUs (Intel Xeon).", "Together these used 2.5 vCPU-hours.", "These runs were for 3 cuts of its faces together."]}}